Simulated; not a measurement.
{"series": "ScBr2*, on the clean faces of conductors", "what_changes": "the face", "about": "These values are gathered from the members' own records, and the series may have further members that aren't given here. A pair of members is compared in the methods that have both. The methods disagree on it if two put it in opposite orders, each by more than any stated margin, and it's otherwise too close to tell if one is within that margin. Signs are counted likewise. A percentage is null where the mean size is within the margin. Agreement between methods doesn't show that they're right.", "quantities": [{"quantity": "the energy of Sc(solid) + 2 HBr(g) → ScBr2* + H2(g), in eV", "methods_and_checks": ["Plane-wave PAW DFT. rev-vdW-DF2 made the structures and vibrations, from starts that learned potentials proposed, and r²SCAN+rVV10, optB88-vdW and RPBE are single points on those structures. optB88-vdW is close kin to rev-vdW-DF2, so their agreement shows little, and RPBE has no dispersion, so it binds large fragments too weakly. A star marks what is adsorbed. Each fragment is alone in its cell on a clean face, where a film that grows is crowded and rough. Energies are electronic, with no zero-point energy unless they say so. Against 9 binding energies of H, O and small molecules on Ru, Rh and Ir, derived from measurements, the mean absolute error was 0.33 eV (29% of the mean size) in rev-vdW-DF2, 0.49 (43%) in r²SCAN+rVV10, 0.33 (29%) in optB88-vdW and 0.29 (25%) in RPBE. In rev-vdW-DF2, all of them were too strong. RPBE's error is mostly that of NH₃ and two alkanes, which it binds too weakly or not at all. In rev-vdW-DF2, 7 differences between them of over 0.2 eV (0.61 on average) were 25% off, and 100% had the right sign. So rev-vdW-DF2 missed our pass mark (0.2 eV and 25%, with differences under 50% off and 85% right in sign). Trends between faces are barely tested. No measured case had a halogen, a precursor or a large ligand, or was on Mo or a compound. In all 26 whole reactions that were checked against tabulated enthalpies (of metal halides, carbonyls and RuO₄), all four methods put the way from the gaseous precursor to the film too far uphill, by a mean 1.6 to 1.9 eV a molecule (47% to 57% of the mean size). Their spread doesn't show this error, and how it's shared among the steps is unknown."], "members": [{"member": "Al₃Sc(111)", "rev-vdW-DF2": -5.06, "r²SCAN+rVV10": -5.39, "optB88-vdW": -5.24, "RPBE": -4.35}, {"member": "ScSi(010)", "rev-vdW-DF2": -5.18, "r²SCAN+rVV10": -5.64, "optB88-vdW": -5.43, "RPBE": -4.55}], "agreement": {"margin": 0.05, "all methods but RPBE": {"on_each_member's_sign": {"agree": 2, "disagree": 0}, "on_each_pair's_order": {"agree": 1, "disagree": 0}}, "all methods": {"on_each_member's_sign": {"agree": 2, "disagree": 0}, "on_each_pair's_order": {"agree": 1, "disagree": 0}}, "r²SCAN+rVV10 against rev-vdW-DF2": {"on_each_member's_sign": {"agree": 2, "disagree": 0}, "on_each_pair's_order": {"agree": 1, "disagree": 0}, "mean_difference": -0.395, "mean_absolute_difference_as_percent_of_the_mean_size": 7.7, "mean_absolute_difference_in_changes_between_members_as_percent_of_their_mean_size": 108.3}, "optB88-vdW against rev-vdW-DF2": {"on_each_member's_sign": {"agree": 2, "disagree": 0}, "on_each_pair's_order": {"agree": 1, "disagree": 0}, "mean_difference": -0.215, "mean_absolute_difference_as_percent_of_the_mean_size": 4.2, "mean_absolute_difference_in_changes_between_members_as_percent_of_their_mean_size": 58.3}, "RPBE against rev-vdW-DF2": {"on_each_member's_sign": {"agree": 2, "disagree": 0}, "on_each_pair's_order": {"agree": 1, "disagree": 0}, "mean_difference": 0.67, "mean_absolute_difference_as_percent_of_the_mean_size": 13.1, "mean_absolute_difference_in_changes_between_members_as_percent_of_their_mean_size": 66.7}}}]}